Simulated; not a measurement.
{"formula": "ScZrAl2", "space_group": "Pmma", "property": "orbital make-up of the electronic states", "method": {"name": "r²SCAN, with Löwdin's projections of the states", "program": "our DFT code", "known_error": "In our tests on 61 crystals, our DFT code and VASP agreed within 0.05 eV on a centre and 1 point on a share nine times in ten, but another choice of orbitals often changes a share by 10 to 60% of itself, and typically moves a centre by 0.1 eV, or by 0.3 for an early metal's d and 0.7 for a metal's p."}, "notes": ["Our DFT code projects the states on free atoms' orbitals, made orthogonal by Löwdin's method, and our own script averages over energy, so counts and shares are approximate.", "A shell's centre is the mean energy of the middle 80% of its filled states, over all its element's atoms, and its marks are the means around their 10% and 90% points. Its count includes its share of the bonds, so a formally empty shell has one too.", "Energies are from the Fermi level, and states are counted down to −17 eV. A shell may have gaps between its marks, so its centre is a mean and needn't be a level. Weight in a distant band can pull a mark far out, and the centre too.", "Densities of states are of both spins, and are converged to about 5%, except beside narrow peaks and in dips. Those at the Fermi level are averaged over about 0.1 eV, so beside a steep edge they take in its tail.", "The rest of the states lies in shells that aren't named, such as most elements' outer s, or in no orbital, as between the atoms. Most metals' empty p shells aren't projected on, so their neighbours' counts and shares take in part of that weight.", "The d shell of Sc is wide enough to take in part of the neighbours' states, so its weight in the filled states and at the Fermi level can be too high."], "caution": "The crystal's structure or ground state is in some doubt; see the notes after the results.", "values": {"filled_shells": {"Sc 3d": {"electrons_per_atom": 1.9, "centre_eV": -1.6, "lower_mark_eV": -4.4, "upper_mark_eV": -0.2}, "Zr 4d": {"electrons_per_atom": 3.2, "centre_eV": -1.82, "lower_mark_eV": -4.7, "upper_mark_eV": -0.3}, "Al 3p": {"electrons_per_atom": 2.4, "centre_eV": -2.62, "lower_mark_eV": -5.9, "upper_mark_eV": -0.8}}, "states_at_the_fermi_level_per_eV_per_atom": 0.6, "mean_states_per_eV_per_atom_in_ranges_from_the_fermi_level": {"−1.5 to 0 eV": 0.66, "−0.3 to 0 eV": 0.62, "0 to 0.3 eV": 0.62, "0 to 1.5 eV": 0.7}, "shares_at_the_fermi_level_percent": {"Zr 4d": 40, "Sc 3d": 34, "Al 3p": 18, "the rest": 8}, "states_at_the_fermi_level_per_eV_per_atom_of_its_element": {"Sc 3d": 0.81, "Zr 4d": 0.97, "Al 3p": 0.22}}, "structure": {"cell": {"a": 6.328, "b": 3.015, "c": 8.111}, "sites": [["Sc", "2e", 0.25, 0, 0.0198], ["Zr", "2e", 0.25, 0, 0.4792], ["Al", "4j", 0.0351, 0.5, 0.7491]], "relaxed_in": "r²SCAN", "starting_structure": "a calculated one from the Alexandria database"}, "ground_state": {"method": "r²SCAN", "program": "our DFT code", "energy_above_hull_meV_per_atom": 36, "magnetic_order": "ferromagnetic", "kind_of_order_is_decided_in_this_method": false}, "notes_on_the_results": {"notes": ["Within 1.5 eV of the Fermi level the density of states, per eV and atom and averaged over about 0.1 eV, is highest (0.87) at −1.20 eV. Within 1.5 eV of the Fermi level it is lowest (0.46) at −0.45 eV.", "The remaining notes are on the crystal's structure and ground state.", "The magnetic order is undecided, since the lowest states are too close to rank with confidence. DFT often gives a metal weak moments that the real one lacks, so this one's may not be real."]}, "run_times": {"this_property": ["Our DFT code, r²SCAN single point with density of states (8 atoms, 360 k-points, 1,936-point k-mesh for the density of states, spin-polarised): 57 s on 16 vCPUs (Intel Xeon)."]}}